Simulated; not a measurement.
{"formula": "NiAuZn2", "space_group": "I4/mmm", "property": "electric field gradients and quadrupole couplings", "method": {"name": "r²SCAN", "program": "our DFT code", "known_error": "These runs use's own PAW data, which differ from the ground state's."}, "notes": ["The gradients are for atoms at rest. Vzz is the tensor's principal value of largest size. A coupling is the size of eQVzz/h, for the isotope's tabulated quadrupole moment Q (Stone, IAEA, INDC(NDS)-0833, 2021).", "Spin–orbit coupling is left out, which can move the gradients at and beside Au. In our tests it moved some heavy elements' by next to nothing, and Bi's in Bi₂Se₃ by over half."], "caution": "Some of these results are doubtful; see the notes after them.", "structure": {"cell": {"a": 3.832, "c": 7.389}, "sites": [["Ni", "2a", 0, 0, 0], ["Au", "2b", 0, 0, 0.5], ["Zn", "4d", 0, 0.5, 0.25]], "relaxed_in": "r²SCAN", "starting_structure": "a calculated one from the Alexandria database"}, "values": {"sites": {"Ni": {"Vzz_1e21_V_per_m2": 0.88, "asymmetry": 0.0, "isotope": "61Ni", "quadrupole_coupling_size_MHz": 3.44, "highest_NQR_line_MHz": 1.72}, "Au": {"Vzz_1e21_V_per_m2": 11.2, "asymmetry": 0.0, "Vzz_axis": "along c", "isotope": "197Au", "quadrupole_coupling_size_MHz": 149, "highest_NQR_line_MHz": 74.3}, "Zn": {"Vzz_1e21_V_per_m2": -2.35, "asymmetry": 0.0, "isotope": "67Zn", "quadrupole_coupling_size_MHz": 6.93, "highest_NQR_line_MHz": 2.08}}}, "ground_state": {"method": "r²SCAN", "program": "our DFT code", "energy_above_hull_meV_per_atom": 36, "magnetic_order": "none"}, "notes_on_the_results": {"notes": ["By Löwdin's projections in our DFT code, Au's d orbitals hold 9.73 electrons, and dxy + dx²−y² − (dxz + dyz)/2 − dz² is −0.01, with z along the axis of Vzz. These counts move charge from anions to cations, so they compare only between sites with like neighbours, and to about 0.03 electron. A positive imbalance makes Vzz more positive, but uneven p orbitals, which aren't counted, often outweigh it.", "The gradient at Au is less sure than the known error says. Those of linear gold(I) were 11 to 38% too small, and those of square-planar gold(III) up to 1.9 mm/s off, most of all where the measured one is near zero.", "The gradient at Ni is less sure than the known error says. In our repeats of gradients over 0.3 × 10²¹ V/m² that passed our other checks, our DFT code's and VASP's sizes differed by over a quarter at 17 of 48 sites of Ni, against 4% of the sites of most other elements.", "At Ni and Zn, a coarser mesh of k-points may change the gradient by up to a quarter, or by 0.04 × 10²¹ V/m² where it is small."]}, "run_times": {"this_property": ["Our DFT code, r²SCAN single point with electric field gradients (4 atoms, 21,296 k-points): 36 s on 4 vCPUs (Intel Xeon).", "Our DFT code, r²SCAN single point with electric field gradients on a coarser k-mesh as a check (4 atoms, 7,776 k-points): 46 s on 4 vCPUs (Intel Xeon).", "Our DFT code, r²SCAN single point (4 atoms, 3,888 k-points): 20 s on 4 vCPUs (AMD EPYC).", "Together these used 6.8 vCPU-minutes."]}}